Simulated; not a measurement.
{"subject": "Segregation of Sc to the coincidence interface of Mo(110) with N-terminated TiN(111)", "series": ["Guests at the coincidence interface of Mo(110) with N-terminated TiN(111), in which the guest changes", "Sc at the interfaces of Mo (bcc), in which the other material or the faces that meet changes"], "method": "Plane-wave PAW r²SCAN, at a cutoff of 510 eV, with no spin–orbit coupling, zero-point energy or entropy. The periodic cell has 174 sites and one guest for every 0.98 nm² of the interface, 7.7 Å from its images. Its size is fixed, and its second interface, whose atoms are held, is 12.5 Å away across the Mo. The learned potential PET-MAD proposed forms at the interface from 42 starts. r²SCAN relaxed 8 of those forms, mostly the likeliest to be lowest. The perfect crystal, in a cell of 128 sites, was searched likewise. The starts had the guest both on sites and in holes, and an atom that it replaces goes to the perfect crystal. A guest beside a vacancy wasn't tried, and a large one may lie lower there. Nor was it tried on the sites of the TiN or inside that, where it may lie lower. Relaxations ran to 0.015 eV/Å, looser than the program's default, on 4 k-points with a Gaussian smearing of 0.25 eV. Each energy is a single point on 27 k-points, at a smearing of 0.15 eV, with a search for lower electronic states, extrapolated to no smearing. In those the program solves a few k-points and interpolates to the rest, which isn't its default, and the search's trials take a coarser mesh. The other cells' meshes are about as dense. The other methods are such single points on r²SCAN's lowest structures, scaled to their own volume of Mo: PBEsol (480 eV, lengths × 0.9932) and RPBE (480 eV, lengths × 1.008). Neighbours are an element's atoms up to 1.25 times as far as its nearest. A segregation energy is a form's energy less that of the guest's lowest form in the perfect crystal, so a negative one means that the interface binds it. Whether the guest would dissolve or precipitate isn't tested.", "known_errors": "In our tests on 6 cases at interfaces, twice the area moved the lowest segregation energy by 0.04 eV on average (8% of the mean size, and at most 0.11 eV), and the change in the work of separation by 0.07 eV on average (8% of the mean size, and at most 0.18 eV). Harder searches on other potentials found a form over 0.05 eV lower, in the bulk or at the interface, in none of 20 random cases, and on the faces in 4 of 20. None of those tests had a compound wire or SiO2. ", "lab_check": "Too few measurements could be compared to pass or fail our segregation energies at interfaces. Against the only one, a loosely measured enthalpy at Al's interface with Al₂O₃, r²SCAN bound the guest too weakly, by 57% of the measured size.", "clean_interface": {"method": "r²SCAN", "surface_cells_of_wire_and_partner": [14, 13], "angle_between_their_shortest_lattice_vectors_deg": 0.8, "wire_strain_percent": 0, "partner_principal_strains_percent": [0.2, -2.7], "wire_thickness_A": 12.5, "partner_thickness_A": 8.9, "wire_atoms_in_a_full_layer": 14, "wire_atoms_added_at_the_interface": -1, "wires_outer_layers": [{"atoms": 13, "spacing_from_the_partners_first_layer_A": 1.27}], "pairs_across_the_interface": {"Mo-N": {"shortest_A": 2.07, "within_2.7_A": {"pairs_per_nm2": 39.7, "mean_A": 2.13}}, "Mo-Ti": {"shortest_A": 2.92, "within_3.77_A": {"pairs_per_nm2": 39.7, "mean_A": 3.05}}}, "work_of_separation_J_m2": 5.24, "parted_face": "The faces keep the interface's own arrangement or number of atoms, so they aren't both perfect.", "work_of_adhesion_against_a_perfect_face_J_m2": 4.75, "work_of_parting_one_layer_within_the_wire_J_m2": 5.84, "found_by": "learned potentials' searches over translations and the number of the wire's atoms, with the lowest forms relaxed in r²SCAN. The orientation and termination were chosen, and the interface was kept sharp."}, "in_the_perfect_crystal": [{"form": "in place of Mo", "r²SCAN": {"site_without_the_guest": {"neighbours": "14 Mo at a mean 2.91 Å", "Voronoi_volume_A3": 15.6}, "guest_to_neighbours_A": {"Mo": [2.78, 2.78, 2.78, 2.78, 2.78, 2.78, 2.78, 2.78, 3.15, 3.15, 3.15, 3.15, 3.15, 3.15]}, "guest_Voronoi_volume_A3": 16.3, "largest_move_of_the_host_A": 0.05, "guest_Bader_charge_e": 1.36}}], "at_the_interface": [{"form": "in place of Mo, 0.7 Å from the plane", "such_places_per_nm2": 1.02, "r²SCAN": {"site_without_the_guest": {"neighbours": "3 N at a mean 2.13 Å and 9 Mo at a mean 2.94 Å", "Voronoi_volume_A3": 13.4}, "guest_to_neighbours_A": {"N": [2.12, 2.16, 2.17], "Mo": [2.73, 2.91, 2.99, 3.0, 3.01, 3.03, 3.03, 3.03, 3.07]}, "guest_Voronoi_volume_A3": 14.0, "largest_move_of_the_host_A": 0.1, "guest_Bader_charge_e": 1.58, "segregation_energy_eV": -2.01}}, {"form": "in place of Mo, 0.6 Å from the plane", "such_places_per_nm2": 1.02, "r²SCAN": {"site_without_the_guest": {"neighbours": "3 N at a mean 2.12 Å and 9 Mo at a mean 2.95 Å", "Voronoi_volume_A3": 13.5}, "guest_to_neighbours_A": {"N": [2.12, 2.16, 2.17], "Mo": [2.73, 2.89, 2.92, 3.01, 3.02, 3.03, 3.05, 3.09, 3.13]}, "guest_Voronoi_volume_A3": 14.1, "largest_move_of_the_host_A": 0.11, "guest_Bader_charge_e": 1.58, "segregation_energy_eV": -2.0}}, {"form": "in place of Mo, 0.7 Å from the plane", "such_places_per_nm2": 1.02, "r²SCAN": {"site_without_the_guest": {"neighbours": "3 N at a mean 2.14 Å and 9 Mo at a mean 2.93 Å", "Voronoi_volume_A3": 13.4}, "guest_to_neighbours_A": {"N": [2.13, 2.16, 2.17], "Mo": [2.73, 2.95, 2.96, 2.96, 2.98, 3.02, 3.04, 3.05, 3.09, 3.38]}, "guest_Voronoi_volume_A3": 13.9, "largest_move_of_the_host_A": 0.08, "guest_Bader_charge_e": 1.58, "segregation_energy_eV": -1.96}}, {"form": "in place of Mo, 0.6 Å from the plane", "such_places_per_nm2": 1.02, "r²SCAN": {"site_without_the_guest": {"neighbours": "3 N at a mean 2.12 Å and 8 Mo at a mean 2.91 Å", "Voronoi_volume_A3": 13.6}, "guest_to_neighbours_A": {"N": [2.12, 2.14, 2.17], "Mo": [2.74, 2.86, 2.88, 2.99, 3.03, 3.04, 3.08, 3.08, 3.28]}, "guest_Voronoi_volume_A3": 14.2, "largest_move_of_the_host_A": 0.12, "guest_Bader_charge_e": 1.58, "segregation_energy_eV": -1.92}}, {"form": "in place of Mo, 0.7 Å from the plane", "such_places_per_nm2": 1.02, "r²SCAN": {"site_without_the_guest": {"Voronoi_volume_A3": 13.3}, "guest_to_neighbours_A": {"N": [2.13, 2.15, 2.17], "Mo": [2.75, 2.89, 2.94, 2.96, 3.0, 3.01, 3.02, 3.06, 3.18, 3.3]}, "guest_Voronoi_volume_A3": 13.9, "largest_move_of_the_host_A": 0.08, "guest_Bader_charge_e": 1.58, "segregation_energy_eV": -1.89}}, {"form": "in place of Mo, 0.6 Å from the plane", "such_places_per_nm2": 1.02, "r²SCAN": {"site_without_the_guest": {"neighbours": "3 N at a mean 2.12 Å and 8 Mo at a mean 2.91 Å", "Voronoi_volume_A3": 13.5}, "guest_to_neighbours_A": {"N": [2.13, 2.14, 2.17], "Mo": [2.77, 2.83, 2.89, 2.97, 3.02, 3.03, 3.05, 3.12]}, "guest_Voronoi_volume_A3": 14.2, "largest_move_of_the_host_A": 0.13, "guest_Bader_charge_e": 1.57, "segregation_energy_eV": -1.82}}, {"form": "in place of Mo, 0.6 Å from the plane (the tightest site)", "such_places_per_nm2": 1.02, "r²SCAN": {"site_without_the_guest": {"Voronoi_volume_A3": 13.3}, "guest_to_neighbours_A": {"N": [2.14, 2.15, 2.15], "Mo": [2.83, 2.83, 2.91, 2.94, 2.97, 3.03, 3.04, 3.06, 3.16, 3.35]}, "guest_Voronoi_volume_A3": 13.9, "largest_move_of_the_host_A": 0.06, "guest_Bader_charge_e": 1.58, "segregation_energy_eV": -1.73}}, {"form": "in place of Mo, 3.0 Å from the plane (the roomiest site)", "such_places_per_nm2": 1.02, "r²SCAN": {"site_without_the_guest": {"neighbours": "12 Mo at a mean 2.89 Å and 3 N at a mean 4.04 Å", "Voronoi_volume_A3": 16.3}, "guest_to_neighbours_A": {"Mo": [2.76, 2.77, 2.8, 2.81, 2.81, 2.81, 2.82, 2.91, 3.14, 3.18, 3.21, 3.23, 3.37, 3.43], "N": [3.69, 4.18, 4.19]}, "guest_Voronoi_volume_A3": 17.2, "largest_move_of_the_host_A": 0.13, "guest_Bader_charge_e": 1.38, "segregation_energy_eV": -0.08}}], "lowest_form": {"segregation_energy_eV": {"r²SCAN": -2.01, "PBEsol": -1.66, "RPBE": -1.74}, "agreement": "The methods agree on the sign. In r²SCAN, PBEsol and RPBE the interface binds the guest. They span 0.35 eV, or 17% of the largest."}, "cohesion": {"method": "The cell is parted between its two materials by 13 Å of vacuum, with a dipole correction, and relaxed. The change in the work of separation is the guest's energy on the faces less that in its lowest form at the interface (Rice and Wang's measure), so a positive one strengthens it and a negative one embrittles it. This is ideal brittle parting, with no plasticity, and it matters only as far as the guest gathers there. r²SCAN relaxed 8 of the potential's forms on the faces. Some places that would also draw an added Mo atom out of the perfect crystal aren't counted for an added guest. The two materials stay joined at the cell's second interface.", "lab_check": "This sort missed its lab check, of the sign of a guest's effect on adhesion. With the guest in the lowest form that counted on either face, r²SCAN (in some cases r²SCAN+rVV10) had the right sign in 12 of 13 cases where it lowers a measured adhesion, and in 6 of 11 where it raises one (3 of 11 before we found values on oxides' faces unsound, and stopped counting them). With the guest kept on the wire's face those were 9 of 13 and 9 of 11. Most of the measurements are loose, and a bare face can be far more reactive than a real one.", "doubts": ["Some of these results are doubtful; see the notes after them."], "with_the_guest_on_the_face_of_the_wire": {"form": "in place of Mo, 0.2 Å beyond the outermost plane of the face of Mo", "r²SCAN": {"site_without_the_guest": {"neighbours": "8 Mo at a mean 2.81 Å"}, "guest_off_that_site_A": 0.51, "guest_to_neighbours_A": {"Mo": [2.86, 2.87, 2.96, 3.05, 3.05, 3.07, 3.11, 3.46]}, "largest_move_of_the_host_A": 0.14, "guest_Bader_charge_e": 1.31, "change_in_work_function_eV": -0.1, "segregation_energy_eV": -1.5}, "change_in_work_of_separation_eV_per_guest": {"r²SCAN": 0.51, "PBEsol": 0.2, "RPBE": 0.38}}, "with_the_guest_on_the_face_of_the_other_material": {"form": "added, 1.2 Å beyond the outermost plane of the face of TiN", "r²SCAN": {"guest_to_neighbours_A": {"N": [1.99, 2.0, 2.0]}, "largest_move_of_the_host_A": 0.24, "guest_Bader_charge_e": 1.84, "change_in_work_function_eV": -2.7}}, "notes_on_the_results": {"doubts": ["So its faces are metastable, and the value of a guest that disturbs them is unsure by up to about 1.4 eV."]}}, "structure": {"about": "The lowest form at the interface, relaxed in r²SCAN, in Å, from the guest outwards. The interface is normal to z.", "cell": [[7.276, 2.573, 0.0], [-1.819, 12.863, 0.0], [-0.276, -3.55, 21.373]], "atoms": "Sc 0.00 0.00 0.00; N 1.44 -0.88 1.28; N -0.17 1.74 1.27; N -1.51 -0.88 1.28; Mo -0.43 -1.30 -2.36; Mo 1.36 2.58 0.01; Ti 1.32 0.85 2.51; Mo -2.99 -0.04 0.04; Mo -1.29 1.36 -2.34; Mo 3.01 -0.02 -0.02; Mo -1.46 -2.66 0.00; Mo 1.47 -2.66 0.00; Mo 1.40 1.33 -2.34; Ti -0.08 -1.74 2.49; Mo -1.73 2.54 0.03; Ti -1.64 0.86 2.48; Mo 2.32 -1.25 -2.27; N 2.79 1.72 1.26; N -0.14 -0.02 3.69; N -0.01 -3.50 1.30; N -3.18 1.74 1.29; Mo -3.15 -1.25 -2.30; Ti 2.84 -1.75 2.51; Ti -0.27 3.41 2.52; Ti -3.01 -1.72 2.47; Mo 0.58 -3.81 -2.26; Mo 0.55 0.07 -4.53; N 2.80 -0.04 3.71; N 1.13 4.31 1.32; Mo 0.62 3.99 -2.31; N 1.24 2.56 3.71; N 2.89 -3.50 1.31; N -2.92 -3.50 1.31; N 1.39 -2.61 3.74; N -1.54 -2.61 3.72; N -3.08 -0.02 3.69; N -1.71 2.55 3.72; N -1.81 4.28 1.33; Mo -2.20 -3.83 -2.26; Ti 2.68 3.45 2.53; Mo -2.19 0.08 -4.54; Mo -2.10 3.99 -2.32; Mo -0.37 5.08 0.04; Ti 1.34 -0.90 4.97; Mo -0.05 -5.23 0.01; Ti -0.20 1.69 4.95; Ti 1.44 -4.33 2.58; Ti -1.49 -4.33 2.57; Ti -1.59 -0.89 4.95; Mo -0.36 2.67 -4.56; Mo -1.27 -2.50 -4.50; Ti -3.22 3.43 2.57; Mo 1.47 -2.52 -4.52; Mo 3.33 -3.79 -2.27; Mo 3.28 0.06 -4.52; Mo 3.32 3.97 -2.31; Mo 2.57 5.07 0.03; Mo 2.37 2.65 -4.53; Ti 2.74 1.68 4.94; Mo 2.85 -5.23 0.02; Mo -2.92 -5.22 0.01; Mo -3.31 5.07 0.03; Ti -0.06 -3.47 5.02; Ti -3.16 1.67 4.95; Mo -3.08 2.67 -4.56; N 1.29 0.84 6.14; N 1.42 -6.05 1.33; N -0.33 5.13 3.78; N -1.48 -6.07 1.32; N -0.03 -5.18 3.79; N -1.66 0.83 6.15; N -0.12 -1.73 6.18; Ti 1.12 5.99 2.59; Ti 1.17 4.24 4.97; Mo 4.20 -2.50 -4.51; Ti 2.88 -3.47 5.04; Ti -3.01 -3.47 4.99; Ti -1.77 4.25 5.00; Mo -0.34 -5.07 -4.53; Mo -0.36 -1.21 -6.71; Mo -1.20 -6.34 -2.29; N 2.62 5.13 3.76; Mo -0.28 6.54 -2.30; Mo -1.29 1.37 -6.74; Mo 1.45 1.37 -6.73; Mo -1.25 5.23 -4.53; N 2.90 -5.17 3.79; N 2.82 -1.74 6.22; N -2.95 -5.19 3.77; N -0.27 3.40 6.21; N -3.05 -1.73 6.15; Mo 1.48 5.23 -4.54; Mo 2.39 -5.07 -4.53; Mo 2.37 -1.21 -6.70; Ti -0.17 0.02 7.36; Ti 0.01 -6.89 2.59; Mo 2.46 6.56 -2.32; N 2.53 6.83 1.32; Mo -3.10 -1.21 -6.72; N 2.68 3.40 6.18; Mo 0.57 -3.79 -6.73; N -1.51 -4.32 6.27; N 1.41 -4.32 6.31; N -3.22 3.40 6.25; Ti 2.76 0.03 7.35; Mo 0.54 3.95 -6.77; Ti -2.92 -6.89 2.59; Ti 1.25 2.53 7.41; Ti 1.34 -2.57 7.41; Ti -1.59 -2.54 7.37; Mo -3.97 5.23 -4.54; Ti -3.09 -0.01 7.38; Ti 1.45 -6.03 5.07; Ti -1.71 2.52 7.41; Mo -2.17 -3.79 -6.72; Ti -1.47 -6.05 5.08; Mo -2.17 3.95 -6.79; Mo 3.31 -3.79 -6.74; Mo 3.26 3.95 -6.76; N -0.24 1.63 8.55; N 1.13 5.96 6.28; N -1.44 -7.74 3.79; N -1.60 -0.81 8.61; N 1.36 -0.74 8.71; Ti 2.57 6.82 5.04; Mo 0.56 0.11 -8.89; Ti -0.31 5.10 7.47; N 2.72 1.69 8.55; Ti -0.06 -5.17 7.57; Mo -2.19 0.08 -8.96; N -3.17 1.57 8.59; Mo -1.26 -2.50 -8.91; N 0.01 -6.90 6.31; N -0.18 -3.27 8.76; Mo -0.35 2.64 -9.00; Mo 1.47 -2.51 -8.93; Ti 2.63 5.08 7.45; Mo -0.33 6.51 -6.78; Mo 3.28 0.09 -8.92; Ti -3.00 -5.15 7.46; Ti 2.90 -5.16 7.52; Mo 2.38 2.64 -8.99; N 1.12 4.09 8.70; Mo 2.39 6.52 -6.78; N 2.69 -3.27 8.80; N -1.77 4.12 8.69; N -2.92 -6.90 6.31; N -3.04 -3.31 8.71; Mo -3.05 6.51 -6.75; Mo -3.06 2.64 -9.03; Mo 0.20 0.33 10.15; Mo 4.19 -2.50 -8.93; Mo -0.34 -5.05 -9.02; Mo 1.22 -2.27 10.13; Mo -1.60 -2.29 10.10; Mo 2.91 0.24 10.08; Mo -0.50 3.08 10.04; Mo -2.47 0.34 10.21; Mo -1.28 5.25 -9.06; Mo 1.47 5.23 -9.07; Mo 2.13 2.91 10.20; N -1.60 -5.94 8.91; N 1.59 -6.17 8.77; Ti -1.44 -7.72 7.54; Mo -3.21 3.05 10.01; Mo -4.00 5.25 -9.03; Mo -0.55 -4.65 10.35; Mo 2.07 -4.77 10.25; Mo -3.23 -4.86 10.17; Mo 0.55 7.83 -9.02; Mo 0.17 -7.17 10.04; N -2.81 -8.78 8.74; Mo 3.06 -7.24 10.06; Mo -2.55 -7.42 10.27"}, "run_times": ["relaxations with the learned potential PET-MAD, which propose the guest's sites, 3 runs (128 to 174 atoms): 83 to 312 s each on 16 vCPUs (AMD EPYC, Intel Xeon).", "r²SCAN relaxation, 14 runs (128 to 174 atoms): 151 to 3,996 s each on 8 vCPUs (AMD EPYC, AMD EPYC 9755, Intel Xeon).", "r²SCAN single point, with a search for lower electronic states, in the DFT code, 2 runs (128 to 174 atoms): 35 to 81 s each on one H200.", "r²SCAN single point, with a search for lower electronic states, in the DFT code, 2 runs (128 to 174 atoms): 511 to 954 s each on 16 vCPUs (AMD EPYC).", "PBEsol stresses of the perfect crystal, for its lattice, in the DFT code (1 atoms): 5 s on 16 vCPUs (AMD EPYC).", "PBEsol single point, with a search for lower electronic states, in the DFT code, 2 runs (128 atoms): 269 to 732 s each on 16 vCPUs (AMD EPYC, Intel Xeon).", "RPBE stresses of the perfect crystal, for its lattice, in the DFT code (1 atoms): 4 s on 16 vCPUs (AMD EPYC).", "RPBE single point, with a search for lower electronic states, in the DFT code, 2 runs (128 atoms): 164 to 260 s each on 16 vCPUs (AMD EPYC).", "r²SCAN single point, with a search for lower electronic states, in the DFT code, 12 runs (174 to 175 atoms): 48 to 134 s each on one H100.", "PBEsol single point, with a search for lower electronic states, in the DFT code, 5 runs (174 to 175 atoms): 36 to 39 s each on one H100.", "PBEsol single point, with a search for lower electronic states, in the DFT code, 2 runs (174 atoms): 30 to 34 s each on one H200.", "RPBE single point, with a search for lower electronic states, in the DFT code, 5 runs (174 to 175 atoms): 25 to 38 s each on one H100.", "RPBE single point, with a search for lower electronic states, in the DFT code, 2 runs (174 atoms): 33 to 40 s each on one H200.", "r²SCAN relaxation (174 atoms): 18 s on one H200.", "r²SCAN relaxation, 12 runs (174 to 175 atoms): 20 to 31 s each on one H100.", "r²SCAN relaxation (174 atoms): 464 s on 16 vCPUs (AMD EPYC)."]}